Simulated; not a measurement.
{"formula": "Sc2RuB6", "space_group": "Pbam", "property": "optical response and colour of a metal", "method": {"name": "r²SCAN", "program": "dft", "known_error": "In our tests on 21 metals, its reflectance near 633 nm missed the measured one by 4 percentage points in the median, but by 19 to 28 in copper, TiN and AuAl₂, and in an earlier test by 38 in VN."}, "notes": ["The spectrum is that of independent particles, without local fields or spin–orbit coupling. The free electrons' damping isn't calculated, but taken as 0.1 eV. The transitions between bands are smeared by 0.1 eV, and their lifetimes, which would smooth peaks and dips, are left out.", "A reflectance is a flat surface's at normal incidence, and the colour is that of its mirror reflection in daylight. They and ε are means over polarisations. The film is free-standing and has that mean ε, and the sunlight is AM1.5G. The sphere is far smaller than the wavelength, and a value for a range is a mean over photon energy.", "The lowest plasmon is taken as the first energy at which ε₁ rises through zero with an ε₂ under 2, or under 5 if that zero is sharp. The strongest peak of energy loss can lie far higher. Over 8 eV ε₁ often grazes zero, so the plasmon can be many eV wide, and another zero could have counted. Its energy hasn't been tested against measurement."], "values": {"unscreened_plasma_energy_of_free_electrons_eV": 1.91, "least_unscreened_plasma_energy_over_polarisations_eV": 1.34, "polarisation_of_plasmon_and_onset": "along b", "lowest_plasmon_eV": 21.86, "interband_onset_eV": null, "reflectance_percent": {"450 nm": 49, "550 nm": 47, "633 nm": 50, "650 nm": 50}, "permittivity_at_633_nm": {"ε1": 11, "ε2": 20}, "interband_ε2": {"0.5 eV": 21, "0.75 eV": 17, "1 eV": 15, "1.25 eV": 17, "1.5 eV": 17, "2 eV": 19, "3 eV": 17, "5 eV": 9.5}, "colour_CIELAB": {"L*": 75, "a*": 3, "b*": -1, "C*": 3}, "sunlight_absorbed_by_an_opaque_piece_percent": 52, "daylight_through_a_10_nm_film_percent": 24, "width_of_hyperbolic_range_eV": 0.0, "absorption_of_a_small_sphere_in_water_um2_per_um3": {"400 to 700 nm": 11, "700 to 1350 nm": 3.4}, "mean_interband_ε2_from_800_to_2500_nm": 17}, "structure": {"cell": {"a": 8.848, "b": 11.155, "c": 3.477}, "sites": [["Sc", "4g", 0.056, 0.1269, 0], ["Sc", "4g", 0.1821, 0.4144, 0], ["Ru", "4g", 0.1385, 0.6797, 0], ["B", "4h", 0.0204, 0.2872, 0.5], ["B", "4h", 0.0535, 0.565, 0.5], ["B", "4h", 0.1028, 0.9718, 0.5], ["B", "4h", 0.1299, 0.8175, 0.5], ["B", "4h", 0.2065, 0.2359, 0.5], ["B", "4h", 0.2486, 0.0787, 0.5]], "relaxed_in": "r²SCAN", "starting_structure": "a calculated one from the Open Quantum Materials Database"}, "ground_state": {"method": "r²SCAN", "program": "dft", "energy_above_hull_meV_per_atom": 0, "magnetic_order": "none"}, "notes_on_the_results": {"notes": ["The free electrons' plasma energy is 1.91 eV (2.1 along a, 2.2 along b and 1.3 along c). The plasmon is given for light polarised along b, where the crystal conducts best. That polarisation's ε₁ first rises through zero at 0.38 eV, but with an ε₂ of 24 that is too damped to count as a plasmon. The lowest zero that is sharp, or has little loss, is the plasmon at 21.86 eV.", "Up to 8 eV, the mean ε₂ of the transitions between bands has a local peak of 21 at 1.8 eV. For light polarised along b, the ε₂ of the transitions between bands is already over 1 at 0.3 eV, the lowest energy that is looked at, so no onset is given. A clear window, in which it stays under 1 just above the plasmon, is looked for only where the plasmon lies under 5 eV.", "At 633 nm, depending on the polarisation, it reflects 52% along a, 51% along b and 47% along c, a contrast of 5 points.", "The absorption of a small sphere of it in water has no strong, clear peak between 0.5 and 5 eV, but rises to 46 μm² per μm³ by 5 eV. The sphere's plasmon needs ε₁ near −3.5 and a small ε₂.", "From 4.67 eV to 6.20 eV, ε₁ is negative for one polarisation and positive for another, and that is the widest of several such stretches. But to count as hyperbolic it has to be larger in size than ε₂ in both, and no such range is 0.05 eV wide. Within that stretch it comes nearest at 5.08 eV, where ε is 0.55 + 8.7i along a, 1.9 + 7.8i along b and −1.6 + 11i along c."]}, "run_times": {"this_property": ["r²SCAN single point with independent-particle optics (36 atoms, 180 k-points, 90-point k-mesh for the optics, 292 bands, k·p interpolation between the k-points): 75 s on 16 vCPUs (AMD EPYC)."]}}